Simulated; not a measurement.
{"formula": "Mg8Ni2Ir", "space_group": "C2/m", "property": "plasma frequency and Fermi velocity", "method": {"name": "r²SCAN", "program": "The DFT code and BoltzTraP2 26.3.1", "known_error": "In our tests on 28 metals, its plasma frequencies missed the measured ones by 13% in the median and were mostly too high, most of all in the magnets Fe and FeSn, at 1.7 and 2.6 times the measured."}, "notes": ["BoltzTraP2 interpolated the bands from 2342 irreducible k-points. The sums over the Fermi surface are at 300 K, without spin–orbit coupling. The plasma frequency is Drude's, unscreened. All electrons are taken to have one mean free path λ, which isn't calculated. Correlations that make electrons heavier are left out."], "values": {"plasma_frequency_eV": 4.52, "rms_fermi_velocity_1e5_m_per_s": 6.1, "resistivity_times_mean_free_path_1e-16_ohm_m2": 15.4, "lowest_plasma_frequency_eV": 3.95, "highest_plasma_frequency_eV": 4.79, "resistivity_times_mean_free_path_along_best_axis_1e-16_ohm_m2": 13.7, "resistivity_times_mean_free_path_along_worst_axis_1e-16_ohm_m2": 19.4}, "structure": {"cell": {"a": 14.04, "b": 4.391, "c": 6.684, "beta": 114.44}, "sites": [["Mg", "4i", 0.1182, 0, 0.4465], ["Mg", "4i", 0.1726, 0, 0.9214], ["Mg", "4i", 0.3439, 0, 0.7845], ["Mg", "4i", 0.4652, 0, 0.257], ["Ni", "4i", 0.2936, 0, 0.3436], ["Ir", "2a", 0, 0, 0]], "relaxed_in": "r²SCAN", "starting_structure": "a calculated one from the Alexandria database"}, "ground_state": {"method": "r²SCAN", "program": "dft", "energy_above_hull_meV_per_atom": 78, "magnetic_order": "none"}, "notes_on_the_results": {"notes": ["The plasma frequency is 4.79 eV at 19° from c, 4.76 along b and 3.95 at 19° from the normal to the bc plane, with a root mean square of 4.52. On their own k-mesh, these sums have 0.36 states per eV and atom at the Fermi level.", "The resistivity times λ is 13.7 × 10⁻¹⁶ Ω m² at 21° from c, 14.3 along b and 19.4 at 17° from [101], with a harmonic mean of 15.4."]}, "run_times": {"this_property": ["r²SCAN single point with band energies, 8 runs (11 atoms, 243 k-points): from 10 s (bands at 320 k-points) to 29 s (bands at 1,171 k-points) on 16 vCPUs, summing to 2.1 min.", "BoltzTraP2, band interpolation and Boltzmann transport, 4 runs (11 atoms, 7 bands): from 7 s (121 irreducible k-points) to 35 s (2,342 irreducible k-points) on 4 vCPUs (AMD EPYC), summing to 60 s.", "Together these used 37 vCPU-minutes."]}}